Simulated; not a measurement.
{"material": "P6₃/mmc C(0001) on Fm-3m ErSb(100)", "family": "joints between two conductors", "design": {"substrate": "ErSb", "film": "C P6_3/mmc", "fit": 1}, "method": "One abrupt interface between two stoichiometric slabs in vacuum, at 0 K, with the film strained to the substrate. Indices are on the axes of each space group's standard setting. Each crystal was relaxed beforehand in r²SCAN+rVV10 in VASP. The learned potential PET-MAD ranked its faces and endings, and with D3 chose the arrangement, and but for magnetic metals and some other magnets set the film's thinning and inner displacements and each slab's far face, which DFT holds as they are. r²SCAN+rVV10 in our DFT code (PAW, 480 eV, dipole correction) relaxed up to 6 Å on each side of the interface, and the same atoms of each slab alone, for up to three pairs of endings. The values are those of the pair with the highest work of separation less the cost of its two cuts, which is the potential's less what the bare slabs gain in DFT.", "check_against_measurements": {"summary": "The works were compared with published values for 30 pairs. The 6 pairs of solid elements, whose values rest on estimated surface energies, were 0.27 J/m² off (root mean square), but the 24 of a metal on a carbide, nitride or boride, mostly measured as liquid drops and then raised by 28% (the median by which the solid metals' calculated surface energies exceed their liquids' measured surface tensions), were 1.3 J/m² too high on average, and their differences hardly beat predicting none (1.15 against 1.26 J/m²). The work functions of 41 faces, nearly all of elements, were 0.31 eV off, and 0.11 eV too low on average. Works between other compounds, and the distance, are unchecked. About a fifth of the library was added after this comparison: most of its magnets, ordered alloys and semimetals, every crystal of over 24 atoms, and those with Pr, Nd or a noble gas.", "properties": {"work of separation": {"bar": "missed, with an error in a change of 1.18 J/m², against a bar of 0.45 and 1.44 for predicting no change", "least_change_taken_as_resolved": "1.45 J/m²"}, "contact potential": {"bar": "missed, with an error in a change of 0.41 eV, against a bar of 0.30 and 0.82 for predicting no change", "least_change_taken_as_resolved": "0.45 eV"}}}, "known_limit": "Where our DFT code holds a lanthanide's 4f shell in the core, it uses pslibrary's PAW files with an added f projector. That projector was set by agreement with VASP, so a repeat in VASP isn't wholly independent.", "warnings": ["The 4f electrons of Er are held in the core, as for a trivalent atom, by pslibrary's PAW files with an added f projector that was set by agreement with VASP.", "Nothing tests how far the two crystals would react in time, or whether this interface could be grown. Other faces, endings or oxygen contents can give very different values."], "caution": "Some of these results are doubtful; see the notes after them.", "substrate": {"formula": "ErSb", "space_group": "Fm-3m", "lattice_lengths_A": [6.12, 6.12, 6.12], "face": "(100)", "cells_in_the_ending": 1, "outer_planes_before_relaxing": "ErSb, ErSb at 3.1 Å", "on_the_relaxed_bare_face": "each element's outermost atom lies at a depth of 0.0 Å for Sb and 0.3 Å for Er", "bare_work_function_eV": 4.13}, "film": {"formula": "C", "space_group": "P6_3/mmc", "lattice_lengths_A": [2.456, 2.456, 6.64], "face": "(0001)", "cells_in_the_ending": 1, "outer_planes_before_relaxing": "C₂, C₂ at 3.3 Å", "note": "The lattice lengths are the unstrained crystal's, and the bare levels the strained film's.", "bare_work_function_eV": 4.41}, "fit": "14 cells of C(0001) on 4 of ErSb(100), with [1-100] along [011], in 74.9 Å² and 144 atoms; the film is strained by +1.7% and +0.7% in the plane and +0.3% along its normal", "values": {"work_of_separation_J_per_m2": 0.31, "shortest_distance_across_A": 3.94, "contact_potential_eV": 0.28}, "standard_errors": {"contact_potential_eV": 0.16}, "definitions": {"work_of_separation_J_per_m2": "The energy to part the interface into two relaxed slabs, with the film still strained.", "shortest_distance_across_A": "The shortest distance between an atom of the substrate and one of the film.", "contact_potential_eV": "The film's work function less the substrate's, on the bare faces that join.", "standard_errors": "Rough allowances for tied endings, a field in a slab, charge in r²SCAN's bands or a semimetal's gap on the k-mesh. They aren't statistical, and leave out the method's own error."}, "search": ["the learned potential PET-MAD, with D3's dispersion, relaxed 32 placings, and has a work of separation of 0.19 J/m² for this one", "ErSb ends, before relaxing and in one cell of its face, in ErSb, ErSb at 3.1 Å", "C ends, before relaxing and in one cell of its face, in C₂, C₂ at 3.3 Å", "the potential has no spin, and was given Y in place of Er"], "other_endings": [], "bonding": "shortest distance across 3.94 Å (C–Sb, the film's atom first); contacts within 1.17 times their covalent radii and 0.7 Å of both atoms' shortest: none", "structure": {"cell_A": [[4.327, 0.0, 0.0], [0.0, 17.309, 0.0], [0.0, 0.0, 38.4]], "symbols": "Er Sb Er Sb Er Sb Er Sb Er Sb Er Sb Er Sb Er Sb Er Sb Er Sb Er Sb Er Sb Er Sb Er Sb Er Sb Er Sb C C C C C C C C C C C C C C C C C C C C C C C C C C C C C C C C C C C C C C C C C C C C C C C C C C C C C C C C C C C C C C C C C C C C C C C C C C C C C C C C C C C C C C C C C C C C C C C C C C C C C C C C C C C C C C C C", "substrate_atoms": 32, "positions_from_the_learned_potential_A": [[2.16, 2.17, 7.34], [4.32, 0.01, 7.08], [4.33, 0.01, 10.25], [2.16, 2.17, 10.34], [2.17, 2.17, 13.46], [0.0, 0.0, 13.3], [0.01, 17.3, 16.29], [2.17, 2.15, 16.62], [2.16, 6.5, 7.34], [4.32, 4.34, 7.08], [4.33, 4.33, 10.25], [2.16, 6.5, 10.34], [2.17, 6.49, 13.46], [0.0, 4.33, 13.33], [0.01, 4.32, 16.35], [2.17, 6.49, 16.63], [2.16, 10.83, 7.34], [4.32, 8.66, 7.08], [4.33, 8.66, 10.25], [2.16, 10.83, 10.34], [2.17, 10.82, 13.45], [0.0, 8.66, 13.31], [0.0, 8.66, 16.3], [2.17, 10.82, 16.62], [2.16, 15.15, 7.34], [4.32, 12.99, 7.08], [4.33, 12.99, 10.25], [2.16, 15.15, 10.34], [2.17, 15.15, 13.44], [0.0, 12.98, 13.3], [0.01, 12.98, 16.29], [2.17, 15.14, 16.61], [2.96, 6.72, 31.32], [0.08, 6.72, 31.32], [3.01, 6.73, 27.82], [3.73, 7.96, 27.82], [2.94, 6.72, 24.34], [0.06, 6.72, 24.34], [2.93, 6.71, 20.9], [3.65, 7.95, 20.9], [2.96, 9.19, 31.32], [0.08, 9.19, 31.32], [3.01, 9.2, 27.82], [3.73, 10.44, 27.82], [2.94, 9.19, 24.35], [0.05, 9.19, 24.35], [2.93, 9.19, 20.89], [3.66, 10.42, 20.89], [0.8, 7.95, 31.32], [2.24, 7.95, 31.32], [0.85, 7.96, 27.82], [1.57, 9.2, 27.82], [0.78, 7.96, 24.35], [2.22, 7.96, 24.35], [0.76, 7.95, 20.9], [1.49, 9.19, 20.89], [2.96, 11.66, 31.32], [0.08, 11.66, 31.32], [3.01, 11.67, 27.82], [3.73, 12.91, 27.82], [2.94, 11.67, 24.35], [0.05, 11.67, 24.35], [2.93, 11.66, 20.91], [3.65, 12.89, 20.92], [0.8, 10.43, 31.32], [2.24, 10.43, 31.32], [0.85, 10.44, 27.82], [1.57, 11.67, 27.82], [0.77, 10.43, 24.35], [2.22, 10.43, 24.35], [0.77, 10.42, 20.89], [1.49, 11.66, 20.91], [2.96, 14.14, 31.32], [0.08, 14.14, 31.32], [3.01, 14.15, 27.82], [3.73, 15.38, 27.82], [2.93, 14.14, 24.35], [0.05, 14.14, 24.35], [2.93, 14.13, 20.91], [3.65, 15.36, 20.9], [0.8, 12.9, 31.32], [2.24, 12.9, 31.32], [0.85, 12.91, 27.82], [1.57, 14.15, 27.82], [0.77, 12.91, 24.35], [2.21, 12.91, 24.35], [0.77, 12.89, 20.92], [1.49, 14.13, 20.91], [2.96, 16.61, 31.32], [0.08, 16.61, 31.32], [3.01, 16.62, 27.82], [3.73, 0.55, 27.82], [2.94, 16.61, 24.35], [0.04, 16.62, 24.35], [2.93, 16.6, 20.91], [3.65, 0.53, 20.91], [0.8, 15.37, 31.32], [2.24, 15.37, 31.32], [0.85, 15.38, 27.82], [1.57, 16.62, 27.82], [0.77, 15.38, 24.35], [2.21, 15.38, 24.35], [0.77, 15.37, 20.9], [1.49, 16.6, 20.9], [2.96, 1.77, 31.32], [0.08, 1.77, 31.32], [3.01, 1.78, 27.82], [3.73, 3.02, 27.82], [2.93, 1.77, 24.35], [0.05, 1.78, 24.34], [2.93, 1.77, 20.89], [3.65, 3.0, 20.87], [0.8, 0.54, 31.32], [2.24, 0.54, 31.32], [0.85, 0.55, 27.82], [1.57, 1.78, 27.82], [0.77, 0.54, 24.35], [2.21, 0.54, 24.34], [0.76, 0.53, 20.91], [1.48, 1.77, 20.89], [2.96, 4.24, 31.32], [0.08, 4.24, 31.32], [3.01, 4.25, 27.82], [3.73, 5.49, 27.82], [2.94, 4.25, 24.34], [0.05, 4.25, 24.34], [2.93, 4.24, 20.87], [3.65, 5.47, 20.88], [0.8, 3.01, 31.32], [2.24, 3.01, 31.32], [0.85, 3.02, 27.82], [1.57, 4.25, 27.82], [0.78, 3.01, 24.35], [2.22, 3.01, 24.34], [0.76, 3.0, 20.87], [1.48, 4.24, 20.87], [0.8, 5.48, 31.32], [2.24, 5.48, 31.32], [0.85, 5.49, 27.82], [1.57, 6.73, 27.82], [0.78, 5.48, 24.34], [2.22, 5.48, 24.34], [0.76, 5.48, 20.88], [1.49, 6.72, 20.89]], "relaxed_positions_A": [[2.16, 2.17, 7.34], [4.32, 0.01, 7.08], [4.33, 0.01, 10.25], [2.16, 2.17, 10.34], [2.16, 2.17, 13.42], [-0.0, 0.01, 13.32], [-0.0, 17.32, 16.31], [2.16, 2.17, 16.55], [2.16, 6.5, 7.34], [4.32, 4.34, 7.08], [4.33, 4.33, 10.25], [2.16, 6.5, 10.34], [2.16, 6.5, 13.42], [-0.0, 4.34, 13.33], [-0.0, 4.34, 16.33], [2.16, 6.5, 16.55], [2.16, 10.83, 7.34], [4.32, 8.66, 7.08], [4.33, 8.66, 10.25], [2.16, 10.83, 10.34], [2.16, 10.82, 13.42], [-0.0, 8.66, 13.32], [-0.0, 8.66, 16.31], [2.16, 10.83, 16.55], [2.16, 15.15, 7.34], [4.32, 12.99, 7.08], [4.33, 12.99, 10.25], [2.16, 15.15, 10.34], [2.16, 15.15, 13.42], [-0.0, 12.99, 13.32], [-0.0, 12.99, 16.3], [2.16, 15.15, 16.55], [2.83, 6.73, 30.73], [-0.05, 6.73, 30.74], [2.88, 6.74, 27.23], [3.6, 7.98, 27.23], [2.98, 6.74, 23.86], [0.1, 6.74, 23.86], [2.9, 6.75, 20.42], [3.63, 7.99, 20.43], [2.83, 9.2, 30.73], [-0.05, 9.2, 30.74], [2.88, 9.21, 27.23], [3.6, 10.45, 27.23], [2.98, 9.21, 23.86], [0.09, 9.22, 23.86], [2.9, 9.23, 20.43], [3.63, 10.46, 20.44], [0.67, 7.97, 30.73], [2.11, 7.97, 30.74], [0.72, 7.98, 27.23], [1.44, 9.21, 27.23], [0.82, 7.98, 23.86], [2.26, 7.98, 23.86], [0.74, 7.99, 20.43], [1.46, 9.22, 20.43], [2.83, 11.68, 30.73], [-0.05, 11.68, 30.74], [2.88, 11.68, 27.23], [3.6, 12.92, 27.23], [2.98, 11.69, 23.86], [0.09, 11.69, 23.86], [2.9, 11.7, 20.44], [3.63, 12.93, 20.43], [0.67, 10.44, 30.73], [2.11, 10.44, 30.74], [0.72, 10.45, 27.23], [1.44, 11.68, 27.23], [0.82, 10.45, 23.86], [2.26, 10.45, 23.86], [0.74, 10.46, 20.44], [1.47, 11.7, 20.44], [2.83, 14.15, 30.73], [-0.05, 14.15, 30.74], [2.88, 14.16, 27.23], [3.6, 15.39, 27.23], [2.98, 14.16, 23.86], [0.1, 14.16, 23.86], [2.9, 14.17, 20.44], [3.63, 15.41, 20.44], [0.67, 12.91, 30.73], [2.11, 12.91, 30.74], [0.72, 12.92, 27.23], [1.44, 14.16, 27.23], [0.82, 12.92, 23.86], [2.26, 12.93, 23.86], [0.74, 12.93, 20.44], [1.47, 14.17, 20.44], [2.83, 16.62, 30.73], [-0.05, 16.62, 30.74], [2.88, 16.63, 27.23], [3.6, 0.56, 27.23], [2.98, 16.63, 23.86], [0.1, 16.63, 23.86], [2.91, 16.64, 20.43], [3.63, 0.57, 20.43], [0.67, 15.38, 30.73], [2.11, 15.38, 30.74], [0.72, 15.39, 27.23], [1.44, 16.63, 27.23], [0.82, 15.4, 23.86], [2.26, 15.4, 23.86], [0.74, 15.41, 20.44], [1.47, 16.64, 20.43], [2.83, 1.78, 30.73], [-0.05, 1.78, 30.74], [2.88, 1.79, 27.23], [3.6, 3.03, 27.23], [2.98, 1.8, 23.86], [0.09, 1.8, 23.86], [2.9, 1.81, 20.42], [3.63, 3.04, 20.41], [0.67, 0.55, 30.73], [2.11, 0.55, 30.74], [0.72, 0.56, 27.23], [1.44, 1.79, 27.23], [0.82, 0.56, 23.86], [2.26, 0.56, 23.86], [0.74, 0.57, 20.43], [1.47, 1.81, 20.42], [2.83, 4.26, 30.73], [-0.05, 4.26, 30.74], [2.88, 4.27, 27.23], [3.6, 5.5, 27.23], [2.98, 4.27, 23.86], [0.09, 4.27, 23.86], [2.91, 4.28, 20.41], [3.63, 5.52, 20.41], [0.67, 3.02, 30.73], [2.11, 3.02, 30.74], [0.72, 3.03, 27.23], [1.44, 4.27, 27.23], [0.82, 3.03, 23.86], [2.26, 3.03, 23.86], [0.74, 3.04, 20.42], [1.47, 4.28, 20.41], [0.67, 5.49, 30.73], [2.11, 5.49, 30.74], [0.72, 5.5, 27.23], [1.44, 6.74, 27.23], [0.82, 5.51, 23.86], [2.26, 5.51, 23.86], [0.74, 5.52, 20.42], [1.47, 6.75, 20.43]], "largest_force_eV_per_A": 0.079}, "notes_on_the_results": {"warnings": ["ErSb has few states at its Fermi level, which its faces, strain or doping can therefore move, and it's calculated without spin–orbit coupling.", "C has few states at its Fermi level, which its faces, strain or doping can therefore move, and it's calculated without spin–orbit coupling. On this k-mesh its slab shows a gap of 0.32 eV, within which that level is unsure, and the standard errors allow half of it."]}, "run_times": ["structure search with the learned potential PET-MAD and D3 (144 atoms): 719 s on 16 vCPUs (AMD EPYC).", "r²SCAN+rVV10 relaxation of a slab in our DFT code, 4 runs (32 to 144 atoms): 61 to 1,436 s each on 16 vCPUs (AMD EPYC).", "r²SCAN+rVV10 single point of a slab in our DFT code (144 atoms): 386 s on 60 vCPUs (Intel Xeon).", "r²SCAN+rVV10 single point of a slab in our DFT code, 2 runs (32 to 112 atoms): 83 to 258 s each on 16 vCPUs (AMD EPYC, Intel Xeon)."]}